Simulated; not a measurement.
{"material": "amorphous SiO₂/largely crystalline HfO₂ with an oxide layer of 75% Ba and 25% Yb", "family": "dipole layers between amorphous silica and largely crystalline hafnia", "design": {"dopant": "Yb", "codopant": "Ba", "share": 75}, "added_cations_1e14_per_cm2": {"Ba": 5.44, "Yb": 1.81}, "method": "Learned potentials made this structure. NEP89 quenched the two films, and PET-MAD relaxed them, and then, with every mass set to 25 u, melted the middle of the stack at 5000 K, held it at 3200 K for 4.5 ps, cooled it to 1400 K in 9 ps and then to 100 K, and relaxed it. r²SCAN in VASP at 420 eV (PAW, Γ point, dipole correction) then relaxed it for up to 12 steps, towards 0.12 eV/Å. Atoms tagged 0 stayed where the potentials put them, and those tagged 2 moved as one body. A threshold shift is the vacuum step of a blank, which is the same stack with a layer of HfO₂, less this stack's. The learned potential is poor for open 4f shells, so it melted Lu in place of Yb, and only the DFT relaxation tells the two apart. There Yb is trivalent, with its 4f electrons held in the core, so their levels are left out of the gap. Our DFT code has no PAW file of Eu, Gd or Yb with 4f in the core, so VASP calculated these cells. The undoped ones are our DFT code's.", "check_against_measurements": "This method missed its check: for six elements, differences between mean shifts were 0.32 V off, where 0.25 was allowed and predicting no change gives 0.44. That supports a large change's direction, and not its size. The other quantities are unchecked. No measured shift was compared for Ba. No measured shift was compared for Yb.", "limits": "There is no silicon channel, gate metal or fixed charge, and the layer was put at the interface by hand. The potentials have no explicit long-range electrostatics. PET-MAD's energies favour large dipoles more than r²SCAN's do, so it probably exaggerates differences between layers. The slab's free faces can set its gap. The melt's height is fixed by an assumed volume for each oxide, which the added thickness mostly repeats.", "note": "This is one small glass. Its step scatters from glass to glass by 0.6 to 1.2 V, depending on the layer, so only the mean of many is a prediction. A state's shares are of its weight inside VASP's PAW spheres, and another division would give other shares.", "zero_of_the_shifts": "The blank only adds HfO₂ to HfO₂, which should shift nothing, yet its vacuum step lies 0.26 ± 0.05 V from that of the stack with no layer, for an unknown cause. So the zero of these shifts is unsure by about that much, and those from the blank were mostly more negative than the measured ones.", "threshold_shift_of_all_cells_V": {"mean": -1.179, "standard_error": 0.086, "cells": 127, "mean_from_the_stack_with_no_layer": -0.911}, "r2SCAN": {"vacuum_step_hafnia_less_silica_eV": -0.966, "slab_gap_eV": 4.173, "highest_filled_state_shares": {"O": 0.93, "Si": 0.01, "Hf": 0.0, "Yb": 0.0, "Ba": 0.06}, "lowest_empty_state_shares": {"O": 0.16, "Si": 0.0, "Hf": 0.84, "Yb": 0.0, "Ba": 0.0}, "threshold_shift_V": -0.929, "largest_force_left_eV_per_angstrom": 0.231, "dopants": {"Ba": {"effective_coordination_number": 5.7, "oxygen_bond_angstrom": 2.665, "share_of_its_oxygens_on_Si": 0.55, "share_of_its_oxygens_on_Hf": 0.62}, "Yb": {"effective_coordination_number": 5.13, "oxygen_bond_angstrom": 2.206, "share_of_its_oxygens_on_Si": 0.55, "share_of_its_oxygens_on_Hf": 0.55}}, "Si_O_Si_bridges": 39, "oxygens_on_one_Si": 18, "O_O_bonds": 0}, "structure_from_the_learned_potentials": {"cell_angstrom": [10.5, 10.5, 30.0], "elements": "O O O O Si Si O Si Si Si Si O O Si O O O O Si O O O Si O O O Si Si O Si Si Si Si O O O O Si O O O Si O Si O O O O Si O O O O O O Si Si O Si O O O O O Si O O O O Si O O Hf O O O O O O O O O O O O O O Hf O Hf O Hf O O Hf O O O O O Hf Hf O Hf O O O O O Hf O Hf Hf Hf O Hf O Hf O Hf O O O O O O Hf Hf Hf O Hf O O O Hf Hf Hf O O O O Hf Hf O Yb O O O O Ba O Yb Ba O O Ba Ba Ba O Ba O", "tags": "11100110101111110100100100100100010101110111101110000011010011101010010111211112112221122211221212112121222222211222121212121112221211212112111211111111111111111", "positions_angstrom": [[1.62, 3.26, 11.096], [0.251, 6.267, 13.957], [3.517, 3.543, 12.966], [1.158, 9.436, 7.519], [10.282, 9.322, 8.325], [5.311, 6.651, 15.427], [10.375, 8.388, 18.561], [3.871, 9.848, 6.833], [2.111, 2.923, 12.685], [7.702, 5.45, 6.784], [4.188, 0.045, 9.68], [4.576, 7.157, 11.409], [9.8, 7.753, 11.908], [10.338, 9.239, 11.488], [1.487, 6.066, 16.911], [1.029, 5.819, 11.302], [6.388, 6.367, 6.585], [3.836, 9.33, 12.806], [8.786, 3.986, 9.177], [4.925, 8.612, 6.663], [10.301, 4.367, 9.521], [4.45, 1.598, 9.154], [5.206, 7.167, 7.346], [0.9, 3.096, 13.712], [5.641, 7.363, 8.911], [8.546, 9.056, 5.745], [9.575, 8.04, 17.132], [4.771, 2.083, 7.641], [7.656, 3.997, 6.05], [1.246, 4.614, 10.224], [1.164, 9.407, 5.907], [3.706, 4.853, 8.241], [9.131, 0.048, 6.148], [4.745, 5.027, 9.554], [3.899, 6.18, 7.305], [7.965, 3.648, 10.518], [9.299, 10.493, 7.777], [6.075, 3.875, 15.792], [6.844, 4.007, 12.742], [5.393, 7.485, 13.975], [9.624, 7.906, 7.864], [2.614, 10.248, 12.186], [8.438, 9.251, 16.995], [7.617, 4.831, 11.674], [5.501, 10.11, 10.435], [0.422, 7.996, 5.499], [2.464, 1.193, 12.922], [6.833, 6.069, 10.936], [5.404, 6.391, 10.211], [3.931, 3.467, 7.409], [6.352, 2.299, 7.509], [4.395, 0.877, 6.598], [0.125, 0.099, 5.441], [2.744, 9.601, 5.648], [1.242, 9.415, 12.303], [3.722, 8.465, 17.191], [9.46, 7.758, 6.229], [2.827, 7.003, 13.537], [7.792, 2.586, 6.855], [8.871, 6.288, 6.008], [3.941, 7.176, 16.173], [6.302, 4.049, 17.411], [9.249, 10.318, 11.882], [8.246, 1.367, 5.866], [4.085, 7.667, 12.912], [8.867, 2.793, 8.066], [2.706, 9.398, 16.379], [2.251, 5.004, 8.94], [7.91, 5.144, 8.39], [10.382, 6.287, 12.405], [3.472, 9.816, 8.421], [2.914, 0.148, 10.675], [1.646, 2.442, 18.984], [5.327, 2.492, 15.412], [1.411, 9.52, 24.556], [9.172, 1.347, 15.461], [2.899, 7.908, 18.554], [8.408, 6.0, 20.914], [5.772, 5.462, 19.562], [6.654, 6.021, 24.559], [0.556, 0.539, 18.944], [3.068, 4.09, 18.733], [1.726, 7.769, 22.739], [9.469, 9.524, 24.506], [9.466, 6.028, 24.513], [8.242, 2.491, 20.789], [0.283, 2.494, 20.533], [5.506, 0.772, 24.127], [4.256, 4.279, 22.546], [8.098, 6.025, 23.037], [5.937, 10.382, 19.919], [1.772, 9.499, 19.432], [4.256, 0.772, 22.541], [6.982, 4.274, 22.743], [7.253, 5.902, 18.18], [6.981, 0.773, 22.743], [3.098, 5.885, 20.716], [4.212, 6.032, 24.504], [5.226, 5.073, 15.114], [0.083, 8.661, 16.008], [5.51, 4.273, 24.131], [4.316, 0.884, 20.425], [6.98, 7.773, 22.745], [4.311, 4.299, 20.329], [1.729, 0.772, 22.739], [9.508, 0.773, 22.553], [9.468, 2.523, 24.508], [6.655, 9.523, 24.559], [1.727, 4.275, 22.733], [2.844, 9.521, 23.023], [4.213, 9.524, 24.496], [9.653, 0.704, 20.487], [6.946, 9.766, 18.313], [0.264, 0.771, 24.134], [9.507, 4.275, 22.554], [5.506, 7.772, 24.131], [6.838, 0.699, 13.642], [0.264, 4.272, 24.134], [6.488, 6.771, 16.512], [0.261, 7.77, 24.137], [0.399, 9.379, 20.831], [1.41, 6.018, 24.557], [8.37, 9.557, 20.915], [1.411, 2.525, 24.55], [8.381, 4.211, 18.791], [3.078, 2.552, 20.874], [7.188, 1.446, 15.386], [2.847, 6.023, 23.026], [8.096, 9.523, 23.035], [4.213, 2.524, 24.495], [9.706, 4.358, 20.373], [6.655, 2.523, 24.555], [3.042, 0.743, 18.87], [7.574, 7.796, 19.072], [8.098, 2.523, 23.033], [9.382, 7.797, 20.405], [2.845, 2.524, 23.021], [5.511, 2.576, 19.913], [0.539, 4.201, 18.751], [9.509, 7.77, 22.553], [0.319, 6.218, 20.175], [1.832, 5.79, 18.835], [7.208, 2.518, 18.9], [4.256, 7.771, 22.543], [10.147, 0.325, 16.943], [8.519, 0.853, 18.759], [1.104, 2.076, 17.045], [0.088, 9.313, 9.887], [5.167, 9.025, 17.642], [9.242, 2.16, 12.768], [9.084, 5.3, 12.173], [1.636, 7.343, 15.242], [7.012, 9.098, 12.146], [3.168, 9.638, 20.883], [7.602, 3.472, 15.312], [10.245, 4.226, 15.969], [3.1, 1.412, 15.613], [5.162, 7.796, 20.339], [9.065, 6.512, 17.189], [5.31, 2.27, 11.934], [6.59, 1.06, 17.319]]}, "structure_after_r2SCAN": {"cell_angstrom": [10.5, 10.5, 30.0], "elements": "O O O O Si Si O Si Si Si Si O O Si O O O O Si O O O Si O O O Si Si O Si Si Si Si O O O O Si O O O Si O Si O O O O Si O O O O O O Si Si O Si O O O O O Si O O O O Si O O Hf O O O O O O O O O O O O O O Hf O Hf O Hf O O Hf O O O O O Hf Hf O Hf O O O O O Hf O Hf Hf Hf O Hf O Hf O Hf O O O O O O Hf Hf Hf O Hf O O O Hf Hf Hf O O O O Hf Hf O Yb O O O O Ba O Yb Ba O O Ba Ba Ba O Ba O", "tags": "11100110101111110100100100100100010101110111101110000011010011101010010111211112112221122211221212112121222222211222121212121112221211212112111211111111111111111", "positions_angstrom": [[1.599, 3.259, 11.028], [0.089, 6.354, 13.869], [3.299, 3.657, 13.054], [1.158, 9.436, 7.519], [10.282, 9.322, 8.325], [5.035, 6.791, 15.307], [10.036, 8.652, 18.272], [3.871, 9.848, 6.833], [1.943, 2.983, 12.662], [7.702, 5.45, 6.784], [4.132, 0.064, 9.692], [4.481, 7.211, 11.331], [9.721, 7.734, 11.77], [10.245, 9.239, 11.444], [1.162, 6.318, 16.7], [0.967, 5.813, 11.259], [6.388, 6.367, 6.585], [3.689, 9.396, 12.75], [8.786, 3.986, 9.177], [4.925, 8.612, 6.663], [10.294, 4.375, 9.476], [4.45, 1.598, 9.154], [5.206, 7.167, 7.346], [0.644, 3.145, 13.572], [5.641, 7.363, 8.911], [8.546, 9.056, 5.745], [9.23, 8.23, 16.855], [4.771, 2.083, 7.641], [7.656, 3.997, 6.05], [1.229, 4.617, 10.187], [1.164, 9.407, 5.907], [3.706, 4.853, 8.241], [9.131, 0.048, 6.148], [4.736, 5.029, 9.551], [3.899, 6.18, 7.305], [7.918, 3.659, 10.486], [9.299, 10.493, 7.777], [5.815, 4.016, 15.61], [6.754, 3.99, 12.694], [5.211, 7.606, 13.875], [9.624, 7.906, 7.864], [2.481, 10.329, 12.155], [8.095, 9.449, 16.737], [7.535, 4.829, 11.642], [5.418, 10.101, 10.463], [0.422, 7.996, 5.499], [2.331, 1.273, 12.882], [6.765, 6.095, 10.954], [5.356, 6.414, 10.202], [3.931, 3.467, 7.409], [6.352, 2.299, 7.509], [4.395, 0.877, 6.598], [0.125, 0.099, 5.441], [2.744, 9.601, 5.648], [1.109, 9.488, 12.306], [3.421, 8.669, 16.966], [9.46, 7.758, 6.229], [2.653, 7.06, 13.38], [7.792, 2.586, 6.855], [8.871, 6.288, 6.008], [3.647, 7.347, 15.992], [5.888, 4.165, 17.25], [9.11, 10.268, 11.823], [8.246, 1.367, 5.866], [3.922, 7.741, 12.799], [8.867, 2.793, 8.066], [2.376, 9.565, 16.137], [2.251, 5.004, 8.94], [7.91, 5.144, 8.39], [10.291, 6.288, 12.308], [3.472, 9.816, 8.421], [2.822, 0.208, 10.642], [1.273, 2.675, 18.739], [5.126, 2.647, 15.073], [0.976, 9.743, 24.209], [8.899, 1.483, 15.209], [2.57, 8.143, 18.318], [8.005, 6.208, 20.546], [5.404, 5.666, 19.339], [6.218, 6.245, 24.212], [0.221, 0.786, 18.71], [2.712, 4.309, 18.426], [1.29, 7.993, 22.393], [9.034, 9.748, 24.16], [9.03, 6.252, 24.167], [7.818, 2.678, 20.489], [-0.133, 2.727, 20.258], [5.071, 0.996, 23.781], [3.821, 4.503, 22.199], [7.663, 6.249, 22.69], [5.558, 10.626, 19.64], [1.393, 9.715, 19.152], [3.821, 0.996, 22.194], [6.546, 4.498, 22.396], [6.949, 6.066, 18.042], [6.545, 0.997, 22.396], [2.704, 6.091, 20.404], [3.777, 6.255, 24.158], [4.981, 5.228, 14.949], [-0.27, 8.814, 15.707], [5.075, 4.497, 23.784], [3.93, 1.111, 20.107], [6.545, 7.997, 22.399], [3.93, 4.501, 20.021], [1.294, 0.996, 22.392], [9.073, 0.997, 22.206], [9.032, 2.747, 24.161], [6.22, 9.747, 24.212], [1.291, 4.499, 22.387], [2.409, 9.745, 22.676], [3.778, 9.748, 24.149], [9.276, 0.931, 20.178], [6.654, 9.962, 18.12], [-0.172, 0.995, 23.787], [9.072, 4.499, 22.207], [5.07, 7.996, 23.785], [6.66, 0.805, 13.455], [-0.171, 4.496, 23.788], [6.172, 6.923, 16.419], [-0.174, 7.994, 23.791], [0.013, 9.602, 20.545], [0.975, 6.242, 24.21], [7.973, 9.794, 20.548], [0.975, 2.749, 24.204], [8.041, 4.346, 18.506], [2.652, 2.762, 20.543], [6.928, 1.593, 15.192], [2.411, 6.247, 22.679], [7.661, 9.747, 22.688], [3.778, 2.748, 24.148], [9.336, 4.578, 20.068], [6.219, 2.747, 24.208], [2.694, 0.959, 18.536], [7.215, 8.004, 18.827], [7.663, 2.747, 22.687], [9.02, 8.02, 20.092], [2.41, 2.748, 22.674], [5.099, 2.79, 19.64], [0.2, 4.422, 18.506], [9.073, 7.994, 22.206], [-0.076, 6.454, 19.882], [1.473, 6.001, 18.589], [6.802, 2.704, 18.624], [3.82, 7.995, 22.196], [9.876, 0.5, 16.682], [8.191, 1.077, 18.437], [0.77, 2.284, 16.809], [0.089, 9.354, 9.876], [4.86, 9.241, 17.4], [9.066, 2.111, 12.612], [9.008, 5.288, 12.116], [1.409, 7.563, 15.042], [6.9, 9.091, 12.17], [2.766, 9.879, 20.573], [7.382, 3.63, 15.283], [9.98, 4.415, 15.721], [2.906, 1.617, 15.611], [4.751, 8.015, 20.02], [8.738, 6.703, 17.013], [5.066, 2.349, 11.958], [6.215, 1.221, 17.074]]}, "run_times": ["melt and quench of 2 cells with the learned potential PET-MAD, 64 runs (161 atoms): 2,278 to 5,481 s each on 4 vCPUs (AMD EPYC, Intel Xeon).", "r²SCAN relaxation in VASP, 127 runs (161 atoms): 1,347 to 9,140 s each on 16 vCPUs (AMD EPYC, Intel Xeon).", "HSE06 single point in VASP, 4 runs (161 atoms): 1,898 to 2,344 s each on 16 vCPUs (AMD EPYC)."]}